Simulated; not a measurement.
{"compound": "Ca(tmeda)(C2H12B2N)2", "formula": "C10H40B4CaN4", "g_per_mol": 299.8, "ligands_with_charges_guessed_from_their_bond_lengths": {"tmeda": "CN(C)CCN(C)C, bound by 2 N", "C2H12B2N": "[BH3-][N+]([BH3-])(C)C, bound by 2 B and 4 H"}, "crystal": "The start is a measured structure (at 193 K, Dunbar and Girolami, 2014, doi:10.1021/ic402237b; COD 4337170). As it's used here, it's in P2_1/c and is made of molecules, with 4 C10H40B4CaN4 in a primitive cell.", "method": "Plane-wave PAW DFT in VASP 6.6.1, at 520 eV, without spin–orbit coupling. rev-vdW-DF2 relaxed the crystal, with its cell and in its starting symmetry unless a mode at Γ proved clearly unstable, and the free molecule. r²SCAN-D4, r²SCAN+rVV10 and, in all but the dearest crystals, PBE0-D4 are single points on those structures. The compound is taken to stay this crystal and to evaporate whole: melting, other crystal forms, the loss of a ligand and decomposition weren't calculated, so a value doesn't show that it can be sublimed. Each molecule is in a cube that keeps it over 9 Å from its images, with a dipole correction. The crystal's k-mesh is 2×2×1 for its energies, in a primitive cell of 10.1×13.5×14.8 Å, and repeats over at least 10.5 Å for its relaxation. PBE0's exact exchange is cut off at 7 Å in both phases. No larger or smaller molecule was tried in the vapour. Its vibrations weren't calculated, so it has no vapour pressure, and the crystal's stability is untested.", "known_errors": ["In a check against measurements, rev-vdW-DF2 met our marks for enthalpies and temperatures, but missed our mark for changes between like compounds. They're mostly halides, carbonyls, cyclopentadienyls and β-diketonates, with no amide or alkoxide. Some vibrations, single points and gases' shapes were redone after its first scores.", "On 69 measured crystals the enthalpy's mean error was 13% in rev-vdW-DF2, 13% in r²SCAN-D4, 19% in r²SCAN+rVV10 and 11% in PBE0-D4, with biases of +8%, +3%, +17% and +3%. Part of that is the measurements', as two of one compound differ by 13% on average, in the 39 that have several. In rev-vdW-DF2 the change between 92 like pairs was off by 14 kJ/mol (81% of its mean size), with the right sign in 40 of the 53 changes of 10 kJ/mol or more.", "On 29, the kelvins at which a measured pressure is reached were off by 8%, 12%, 8% and 12%, in that order of methods, and the pressures by a mean 1.0, 1.6, 1.0 and 1.7 powers of ten. For the 16 metal-organics, hypothetical packings included, log10 of the calculated pressure over the measured one averaged +1.2, +1.9, +0.1 and +2.4, and 9 M(acac)3's entropies of sublimation were 12 to 20% too high, which r²SCAN+rVV10's high enthalpies offset.", "Hypothetical packings were off by 24% in 25 enthalpies and 15% in 6 temperatures, in rev-vdW-DF2. The worst temperature, ZrBr4's, was off by -44%.", "A second DFT program, our DFT code, repeated 44 early crystals' static energies on the same structures. It differed by a mean 1.5% in r²SCAN+rVV10, but was always lower in rev-vdW-DF2: by 4 to 7% for compounds with carbon, and by up to 18% for halides.", "In small crystals, 680 eV (six tested) or finer grids (five) moved the static energies by 0.6% at most. Another 3 Å on the least vacuum and the mesh's least repeat (eleven) moved them by up to 0.3%, or 2% in SbI3. A larger cell for the vibrations moved six crystals' entropies by up to 1.6%, and their lowest optical modes by up to 7%, but in 39 whose first cell had forces of over 0.04 eV/Å it moved the entropy by up to 6%, and in 17 of those a low mode by 10 to 58%. ", "For a random 30 early molecules of over 35 atoms, a longer search of the gas's shapes, from another seed, gained at most 0.6 kJ/mol (0.3% of the static energy). "], "spin": {"net_unpaired_electrons": "0", "about": "No other spin of the crystal's own molecule was calculated."}, "sublimation": [{"change": "Ca(tmeda)(C2H12B2N)2, crystal → Ca(tmeda)(C2H12B2N)2, gas", "static_energy_kJ_per_mol": {"rev-vdW-DF2": 132.0, "r²SCAN-D4": 110.4, "r²SCAN+rVV10": 128.2, "PBE0-D4": 106.3, "range": "25.7 kJ/mol, 22% of their mean size"}, "enthalpy_at_298_K_kJ_per_mol_guessed_as_2RT_less": {"rev-vdW-DF2": 127.0, "r²SCAN-D4": 105.4, "r²SCAN+rVV10": 123.2, "PBE0-D4": 101.3, "range": "25.7 kJ/mol, 22% of their mean size"}}], "parts_of_the_first_static_energy_kJ_per_mol": {"parting_the_rigid_molecules_in_rev-vdW-DF2": 137.0, "their_relaxing_in_the_gas_in_rev-vdW-DF2": -5.0, "the_D4_term_of_r²SCAN-D4": 68.7, "the_D4_term_of_PBE0-D4": 105.0}, "in_rev-vdW-DF2": {"mean_bonds_Å": {"measured": {"Ca–N": 2.573, "Ca–B": 2.797}, "relaxed_crystal": {"Ca–N": 2.581, "Ca–B": 2.768}, "gas": {"Ca–N": 2.619, "Ca–B": 2.75}}, "crystal": {"density_g_per_cm3": 0.993, "short_contacts_between_molecules_Å": {"H···H": 2.14, "C···B": 3.44, "C···H": 2.76}, "space_group": "P2_1/c", "hall_symbol": "-P 2ybc", "cell_Å_and_degrees": [10.104, 14.801, 15.893, 90.0, 122.516, 90.0], "fractional_sites": "Ca 0.4602 0.8199 0.8595; N 0.1342 0.9269 0.6881; N 0.8246 0.8487 0.9132; N 0.3796 0.6551 0.8674; N 0.5008 0.7986 0.0321; C 0.9710 0.8921 0.6348; C 0.1334 0.0212 0.6561; C 0.8728 0.8720 0.8426; C 0.9685 0.8389 0.0145; C 0.2076 0.6441 0.8109; C 0.4438 0.5897 0.8282; C 0.4309 0.8743 0.0557; C 0.6688 0.7927 0.1124; C 0.4480 0.6375 0.9750; C 0.4190 0.7138 0.0274; B 0.2044 0.9270 0.8047; B 0.2363 0.8660 0.6609; B 0.7321 0.7558 0.8815; B 0.7187 0.9282 0.9138; H 0.8988 0.9345 0.6521; H 0.9731 0.8227 0.6603; H 0.9203 0.8910 0.5537; H 0.0859 0.0235 0.5755; H 0.2543 0.0469 0.6969; H 0.0617 0.0644 0.6729; H 0.9400 0.9355 0.8655; H 0.7671 0.8801 0.7674; H 0.9464 0.8176 0.8413; H 0.9332 0.8239 0.0674; H 0.0362 0.9023 0.0363; H 0.0409 0.7827 0.0154; H 0.1593 0.6577 0.7315; H 0.1539 0.6916 0.8372; H 0.1755 0.5742 0.8183; H 0.4164 0.5191 0.8375; H 0.5719 0.5974 0.8674; H 0.3912 0.6013 0.7480; H 0.4907 0.9376 0.0593; H 0.4440 0.8638 0.1289; H 0.3056 0.8809 0.9979; H 0.6825 0.7813 0.1855; H 0.7276 0.8563 0.1154; H 0.7257 0.7373 0.0974; H 0.3996 0.5737 0.9848; H 0.5753 0.6270 0.0098; H 0.4547 0.6914 0.1034; H 0.2924 0.7285 0.9881; H 0.1268 0.9749 0.8246; H 0.1765 0.8648 0.5706; H 0.8126 0.6959 0.8791; H 0.7919 0.9988 0.9393; H 0.2051 0.8480 0.8305; H 0.3399 0.9566 0.8473; H 0.3688 0.8987 0.7026; H 0.2420 0.7882 0.6916; H 0.6979 0.7373 0.9434; H 0.6105 0.7649 0.7978; H 0.6015 0.9350 0.8290; H 0.6809 0.9083 0.9736"}, "gas": {"Ca(tmeda)(C2H12B2N)2": {"search": "The learned potential OrbMol-v2 relaxed 16 shaken starts, with any groups turned, and no other isomer tried. DFT relaxed the shape that it has in the crystal's start, and the potential's lowest. They ended within 0.3 kJ/mol.", "ligand_atoms_at_bonding_distance": "Ca has 4 B and 8 H and 2 N", "dipole_D": 5.48, "structure_Å": "Ca 0.028 0.211 0.209; N 1.061 3.131 -0.971; N -0.759 -0.822 3.258; N 1.363 -1.479 -1.280; N -1.699 -1.091 -1.267; C 1.939 3.376 -2.142; C 0.687 4.441 -0.378; C -0.144 -0.282 4.498; C -1.742 -1.868 3.637; C 2.077 -0.846 -2.403; C 2.347 -2.191 -0.443; C -2.651 -0.134 -1.860; C -2.463 -2.112 -0.527; C 0.349 -2.427 -1.785; C -0.891 -1.726 -2.329; B -0.256 2.377 -1.448; B 1.857 2.275 0.122; B 0.375 -1.467 2.350; B -1.512 0.365 2.494; H 1.402 3.976 -2.893; H 2.219 2.412 -2.586; H 2.850 3.902 -1.819; H 1.594 4.971 -0.050; H 0.039 4.264 0.489; H 0.145 5.045 -1.122; H -0.923 0.163 5.136; H 0.583 0.493 4.224; H 0.372 -1.090 5.040; H -2.201 -2.272 2.725; H -2.527 -1.428 4.270; H -1.233 -2.682 4.175; H 2.830 -0.152 -2.008; H 1.385 -0.271 -3.032; H 2.582 -1.612 -3.028; H 2.889 -2.961 -1.030; H 1.842 -2.672 0.405; H 3.079 -1.470 -0.051; H -3.225 0.351 -1.058; H -3.361 -0.645 -2.543; H -2.108 0.641 -2.417; H -3.141 -2.665 -1.210; H -3.062 -1.621 0.252; H -1.790 -2.825 -0.035; H 0.784 -3.070 -2.581; H 0.070 -3.094 -0.954; H -1.507 -2.458 -2.896; H -0.597 -0.939 -3.041; H -0.846 3.017 -2.299; H 2.880 2.846 0.446; H 0.929 -2.388 2.922; H -2.401 0.820 3.187; H 0.087 1.281 -1.908; H -0.987 2.213 -0.464; H 1.117 2.132 1.095; H 2.125 1.176 -0.377; H -0.166 -1.879 1.316; H 1.199 -0.587 2.074; H -0.678 1.233 2.239; H -1.984 -0.095 1.448"}}}, "run_times": ["r²SCAN single point on a molecule, to choose its spin, in VASP (59 atoms): 93 s on 16 vCPUs (AMD EPYC).", "rev-vdW-DF2 relaxation of a crystal and its cell in VASP (236 atoms): 679 s on 32 vCPUs (AMD EPYC).", "single points on a crystal, up to r²SCAN+rVV10, in VASP (236 atoms): 1,512 s on 32 vCPUs (AMD EPYC).", "single points on a crystal, up to PBE0, in VASP (236 atoms): 5,158 s on 32 vCPUs (AMD EPYC).", "rev-vdW-DF2 single point on a molecule in its crystal's shape, in VASP (59 atoms): 164 s on 16 vCPUs (Intel Xeon).", "a search of a molecule's shapes, with the learned potential OrbMol-v2 (59 atoms): 89 s on 8 vCPUs (AMD EPYC).", "rev-vdW-DF2 relaxation of a molecule in VASP, 2 runs (59 atoms): 475 to 592 s each on 16 vCPUs (AMD EPYC, Intel Xeon).", "single points on a molecule, up to r²SCAN+rVV10, in VASP (59 atoms): 496 s on 16 vCPUs (Intel Xeon).", "single points on a molecule, up to PBE0, in VASP (59 atoms): 707 s on 16 vCPUs (AMD EPYC)."]}